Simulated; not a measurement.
{"formula": "RbTmO2", "space_group": "R-3m", "property": "point defect", "of": {"defect": "O vacancy"}, "method": {"name": "r²SCAN supercell at one k-point, searched from several starting structures in PBEsol, corrected for its size, and set against HSE06's band edges", "program": "VASP 6.6.1, with our DFT code for the band edges and the permittivity, and pydefect 0.10.1 for the correction", "known_error": "Seven anion vacancies' levels were 0.6 eV from measured ones on average; formation energies were 0.5 eV off for Schottky and Frenkel pairs, nearly all in halides, and a like calculation of neutral oxygen vacancies was 0.8 eV off."}, "notes": ["Charges from +2 to 0 were calculated, in a supercell of 48 atoms whose images lie 9.6 Å apart. There, at one mean-value k-point, away from Γ, VASP relaxed five defect structures with PBEsol, and then, with r²SCAN, the best at each charge that the defect held. A relaxation stops, often at its first step in the second functional, once it is predicted to gain under 4 meV more in the first or 8 meV in the second, and that gain is counted. One that runs out of steps may have up to 50 meV left. The size correction (after Kumagai and Oba) uses a static permittivity of 9.8 to 15.9 by axis.", "Aligned by the mean electrostatic potential, HSE06's valence-band top lies 0.73 eV below r²SCAN's, and its conduction-band bottom 0.29 eV above r²SCAN's, whose gap is 4.14 eV with the supercell's settings. The 4f electrons of Tm are held in the core, so any band edge, level or trapping that they would bring is left out. Unless it is said below, a deep level stays put while those edges move, so its depth changes by that edge's shift.", "The remaining notes are on the crystal's structure and ground state.", "Tm is calculated as trivalent, with its 4f electrons held in the core, so their moment and levels are left out. Its PAW file is pslibrary's, regenerated with an added f projector that was set by agreement with VASP.", "Tm's empty 4f level may really lie below the conduction band, and narrow the gap.", "The gap in r²SCAN is usually too narrow, unless a real 4f level lies inside it."], "caution": "Some of these results are doubtful; see the notes after them.", "values": {"host_band_gap_eV": 5.16, "stable_charges": [2, 1, 0], "further_charges_may_be_stable": true, "transition_levels": [{"charges": "+2/+1", "above_valence_band_eV": 2.65, "below_conduction_band_eV": 2.51}, {"charges": "+1/0", "above_valence_band_eV": 4.21, "below_conduction_band_eV": 0.94}], "formation_energy_with_fermi_level_at_valence_band_top_eV": {"+2": -3.83, "+1": -1.18, "0": 3.04}, "formation_energy_with_fermi_level_in_mid_gap_eV": 1.33, "growth_for_these_energies": {"favours_the_defect": "most", "chemical_potentials_from_elements_at_0_K_eV": {"O": -4.22}, "in_equilibrium_with": ["elemental Rb", "solid Tm₂O₃ from the Materials Project"]}, "opposite_growth": {"chemical_potentials_from_elements_at_0_K_eV": {"O": -1.1}, "in_equilibrium_with": ["O₂ gas at 1000 K and 1 bar"], "adds_to_formation_energy_eV": 3.12}, "unpaired_electrons": {"+2": 0, "+1": 1, "0": 0}, "capture_of_a_carrier": {"charge_before": 1, "captures": "hole", "zero_phonon_line_eV": 2.65, "relaxation_energy_eV": 0.71, "mean_phonon_energy_meV": 45, "huang_rhys_factor": 15.8, "classical_barrier_to_nonradiative_capture_eV": 1.33, "emission_peak_if_radiative_eV": 1.94, "emission_width_at_300_K_eV": 0.5}}, "structure": {"cell": {"a": 3.413, "c": 19.455}, "sites": [["Rb", "3a", 0, 0, 0], ["Tm", "3b", 0, 0, 0.5], ["O", "6c", 0, 0, 0.2244]], "relaxed_in": "r²SCAN", "starting_structure": "a measured one from the Crystallography Open Database"}, "ground_state": {"method": "r²SCAN", "program": "our DFT code", "energy_above_hull_meV_per_atom": 0, "magnetic_order_without_4f_moments": "none"}, "notes_on_the_results": {"notes": ["At a charge of +2, its 3 nearest Tm (at first 2.27 Å away) move about 0.25 Å outwards. At a charge of +1, with one unpaired electron and 80% of the atoms' spin on three Tm and three Rb, its 3 nearest Tm (at first 2.27 Å away) move about 0.15 Å outwards. At a charge of 0, its 3 nearest Tm (at first 2.27 Å away) move about 0.05 Å outwards.", "At a charge of +1 the defect can capture a hole from the valence-band top, which frees 2.65 eV. The atoms then move, by 2.4 amu^½ Å in mass-weighted distance, and give 0.71 eV to phonons, so the emission peaks at 1.94 eV. Of that relaxation, 0.38 eV is the correction for the cell's size, mostly for the ions' polarisation beyond it. The motion and its forces are only those within the cell. By the forces that set off that motion, the phonons' mean energy is 45 meV, and so the Huang–Rhys factor is 16. That makes the band 0.42 eV wide at half its height in the cold, and 0.50 eV at 300 K. The two states' parabolas cross 1.3 eV up, which is the classical barrier to capture without light. Any error in HSE06's gap passes into these energies. Stiff modes rule the phonons' mean energy, so the Huang–Rhys factor is a lower bound. The hole is taken from its band's edge, though by this method it first traps itself in this crystal, by 0.49 eV, which would lower the zero-phonon line by as much. In our tests in GaN, this method's emission peaks were 0.15 to 0.9 eV too low.", "No run was made at a negative charge, since the search stops where PBEsol shows no level of the defect's own for more electrons, so such a state isn't ruled out.", "O₂ is taken as no richer than at 1000 K and 1 bar, and all else is at 0 K. With the Fermi level less than 1.92 eV above the valence-band top its energy is below zero, so it would form until it had pushed the Fermi level back.", "HSE06 often makes so wide a gap too narrow, by a few tenths of an eV or, in the widest, by over 2 eV, so levels may lie further from one edge or both than is given, and one just inside the true gap may be missed. The edges' error also passes into the formation energies of charged states, and of those with a shallow or localised carrier.", "Another form of this crystal is 2 meV per atom lower, so this one may be unstable to a distortion that this supercell can't hold."]}, "run_times": {"this_property": ["Our DFT code, r²SCAN single point (4 atoms, 196 k-points): 5 s on 4 vCPUs (Intel Xeon).", "Our DFT code, HSE06 single point with band energies (4 atoms, 100 k-points, bands at 1 k-point): 30 s on 16 vCPUs (Intel Xeon).", "Our DFT code, r²SCAN single point with band energies (4 atoms, 432 k-points, bands at 4 k-points): 6 s on 4 vCPUs (Intel Xeon).", "Our DFT code, r²SCAN DFPT Γ-point phonons, permittivity and Born charges with their ground state (4 atoms, 196 k-points, 256-point k-mesh for the field's response in a reduced basis, 672-point k-mesh for the sum of the electric susceptibility): 2.7 min on 4 vCPUs (Intel Xeon).", "pydefect, finite-size charge corrections, 7 runs: 2 s each on 4 vCPUs, summing to 14 s.", "Its runs, timed or not, include those on the perfect crystal, and any on an element, but not those behind its hull of competing phases."]}}